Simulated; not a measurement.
{"formula": "SrBi2TiO6", "space_group": "R3", "property": "relaxed structure and formation energy", "method": {"name": "r²SCAN", "program": "dft", "known_error": "On oxides and halides in our tests, it missed measured formation enthalpies by 0.07 eV per atom and volumes by 1% on average. Its competing phases and elements may have used any of our builds. Put on one zero, their energies agreed within 0.13 meV per atom in nine of ten, but about one magnetic run in fifty ended in another state."}, "notes": ["A learned potential took the relaxation's first steps, and DFT finished it. No distortion of lower symmetry was looked for, except any that an order of spins or orbitals brings, so the crystal may be unstable against one.", "The values with spin–orbit coupling rest on a further run, with no atom moved. All the others leave it out. In our tests on four compounds of Pb, formation energies lay 0.12 eV per atom below measured enthalpies on average without the coupling, and 0.03 below with it.", "The hull is built from a list of measured and predicted phases of these elements, in the same method. Most of those were relaxed by a learned potential and then loosely by DFT, which in a few left the potential's cell as it was.", "In our tests the cohesive energies of 22 transition metals missed by 0.4 eV per atom on average, and a compound carries its elements' errors in proportion.", "Without spin–orbit coupling, which lowers free atoms of Tl, Pb, Bi and Po, the cohesive energy is too high.", "A label such as Bi1 counts that element's sites, in the structure's order.", "Our list of phases has no other structure of this formula, so none was compared.", "With spin–orbit coupling a gap in r²SCAN is usually too narrow, so it needn't be nearer the real one than the gap without."], "caution": "Some of these results are doubtful; see the notes after them.", "values": {"formation_energy_eV_per_atom": -2.238, "energy_above_hull_meV_per_atom": 130, "cohesive_energy_eV_per_atom": 5.05, "band_gap_eV": 3.23, "gap_is_direct": false, "least_direct_gap_eV": 3.33, "density_g_per_cm3": 7.23, "volume_Å3_per_atom": 14.91, "magnetic_order": "none", "formation_energy_with_spin_orbit_eV_per_atom": -2.146, "band_gap_with_spin_orbit_eV": 2.61, "least_direct_gap_with_spin_orbit_eV": 2.66, "dimensions_of_bonding": 3, "is_polar": true, "nearest_neighbours_Å": {"Ti–O": 1.89, "Bi–O": 2.2, "Sr–O": 2.39}, "neighbours": {"Sr": "6 O (3 at 2.39 and 3 at 2.58 Å) [SrO₆ octahedron, angles 77 to 110°]", "Bi1": "6 O (3 at 2.35 and 3 at 2.42 Å)", "Bi2": "6 O (3 at 2.20 and 3 at 2.64 Å) [distorted BiO₃ trigonal pyramid]", "Ti": "6 O (3 at 1.89 and 3 at 2.15 Å) [TiO₆ octahedron, uneven bonds, angles 75 to 102°]", "O1": "1 Ti at 2.15 Å, 2 Bi at 2.20 and 2.35 Å and 1 Sr at 2.39 Å", "O2": "1 Ti at 1.89 Å, 2 Bi at 2.42 and 2.64 Å and 1 Sr at 2.58 Å"}, "shortest_distances_of_other_pairs_Å": {"Bi–Ti": 3.12, "Sr–Bi": 3.33}, "lowest_mixture_of_other_formulas": [{"formula": "Bi2O3", "space_group": "P2_1/c", "share_of_atoms": 0.5, "formation_energy_eV_per_atom": -1.284, "structure_is_from": "the Materials Project"}, {"formula": "SrTiO3", "space_group": "I4/mcm", "share_of_atoms": 0.5, "formation_energy_eV_per_atom": -3.454, "structure_is_from": "the Materials Project"}], "energy_above_that_mixture_meV_per_atom": 130}, "structure": {"cell": {"a": 5.907, "c": 14.801}, "sites": [["Sr", "3a", 0, 0, 0], ["Bi", "3a", 0, 0, 0.2251], ["Bi", "3a", 0, 0, 0.7203], ["Ti", "3a", 0, 0, 0.5098], ["O", "9b", 0.0791, 0.6718, 0.2797], ["O", "9b", 0.0882, 0.3498, 0.1209]], "relaxed_in": "r²SCAN", "before_relaxation": {"source": "a calculated one from the Alexandria database", "space_group": "R3", "cell": {"a": 5.93, "c": 15.146}, "sites": [["Sr", "3a", 0, 0, 0], ["Bi", "3a", 0, 0, 0.2224], ["Bi", "3a", 0, 0, 0.7181], ["Ti", "3a", 0, 0, 0.5085], ["O", "9b", 0.0765, 0.6742, 0.2772], ["O", "9b", 0.0804, 0.3529, 0.1198]]}}, "notes_on_the_results": {"notes": ["In a separate calculation of its elastic constants at 0 K, a strain lowered the structure's energy, so it came out mechanically unstable. These values are for it undistorted.", "Through its 6 O, Sr shares a face with 1 Bi, edges with 3 Bi, and corners with 3 Bi and 6 Ti. Through its 6 O, Bi1 shares a face with 1 Sr, edges with 3 Ti, and corners with 3 Sr and 6 Bi (Bi–O–Bi 114 to 133°). Through its 6 O, Bi2 shares a face with 1 Ti, edges with 3 Sr, and corners with 6 Bi (Bi–O–Bi 114 to 133°) and 3 Ti. Through its 6 O, Ti shares a face with 1 Bi, edges with 3 Bi, and corners with 6 Sr and 3 Bi.", "The formation energy is relative to fcc Sr (ferromagnetic in r²SCAN, unlike the real metal; the moments lower that metal by about 8 meV per Sr atom), rhombohedral Bi, ω-Ti (lower in r²SCAN than its usual form) and O₂ molecules.", "No moments survive from a start with parallel spins.", "The band gap is indirect, from a point near k = (0.66, −0.41, 0.47) to the zone-boundary point k = (0.5, 0, 0.5). The least direct gap lies at a point near k = (0.18, 0.3, 1.06). Here k is in the reciprocal axes of the conventional cell.", "Without spin–orbit coupling, a wide gap in r²SCAN of an oxide of Bi is typically within about 10% of the measured edge of absorption."]}, "run_times": {"relaxation_and_ground_state": ["The learned potential PET-MAD, first guess at the structure, which DFT may not use (10 atoms): 10 s on 4 vCPUs (AMD EPYC).", "r²SCAN single point, 3 runs (10 atoms): from 8 s (50 k-points) to 15 s (320 k-points) on 4 vCPUs (AMD EPYC), summing to 34 s.", "r²SCAN relaxation (10 atoms, 4×4×4 k-mesh, 8 steps): 18 s on 4 vCPUs (AMD EPYC).", "r²SCAN single point with band energies, 3 runs (10 atoms, 4×4×4 k-mesh): from 15 s (bands at 45 k-points) to 16 s (bands at 67 k-points) on 4 vCPUs (AMD EPYC), summing to 47 s.", "r²SCAN+SOC single point with band energies, 2 runs (10 atoms, 50 k-points): 8 s (bands at 11 k-points) and 14 s (with a search for the band edges over many further k-points) on 16 vCPUs (AMD EPYC).", "Together these used 13 vCPU-minutes."]}}